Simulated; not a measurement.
{"formula": "SrTiPt2Zn", "space_group": "I-4m2", "property": "orbital make-up of the electronic states", "method": {"name": "r²SCAN, with Löwdin's projections of the states", "program": "our DFT code", "known_error": "In our tests on 61 crystals, our DFT code and VASP agreed within 0.05 eV on a centre and 1 point on a share nine times in ten, but another choice of orbitals often changes a share by 10 to 60% of itself, and typically moves a centre by 0.1 eV, or by 0.3 for an early metal's d and 0.7 for a metal's p."}, "notes": ["Our DFT code projects the states on free atoms' orbitals, made orthogonal by Löwdin's method, and our own script averages over energy, so counts and shares are approximate.", "A shell's centre is the mean energy of the middle 80% of its filled states, over all its element's atoms, and its marks are the means around their 10% and 90% points. Its count includes its share of the bonds, so a formally empty shell has one too.", "In our tests against measurement (in arXiv:1505.05245 and arXiv:2007.11150), r²SCAN put the d states of Zn and Cd 1.6 to 3.2 eV too high.", "Energies are from the Fermi level, and states are counted down to −12 eV, or −17 for Ti 3d and Zn 3d. A shell may have gaps between its marks, so its centre is a mean and needn't be a level. Weight in a distant band can pull a mark far out, and the centre too.", "Densities of states are of both spins, and are converged to about 5%, except beside narrow peaks and in dips. Those at the Fermi level are averaged over about 0.1 eV, so beside a steep edge they take in its tail.", "The rest of the states lies in shells that aren't named, such as most elements' outer s, or in no orbital, as between the atoms. Most metals' empty p shells aren't projected on, so their neighbours' counts and shares take in part of that weight.", "The empty d shell of Sr is projected on for the shares, and not for the counts.", "The d shell of Sr is wide enough to take in part of the neighbours' states, so its weight at the Fermi level can be too high.", "These states are calculated without spin–orbit coupling, which would split Pt 5d."], "values": {"filled_shells": {"Ti 3d": {"electrons_per_atom": 2.9, "centre_eV": -2.3, "lower_mark_eV": -4.8, "upper_mark_eV": -0.2}, "Pt 5d": {"electrons_per_atom": 9.2, "centre_eV": -3.79, "lower_mark_eV": -5.0, "upper_mark_eV": -2.7}, "Zn 3d": {"electrons_per_atom": 10.0, "centre_eV": -7.37, "lower_mark_eV": -7.5, "upper_mark_eV": -6.8}}, "states_at_the_fermi_level_per_eV_per_atom": 0.88, "mean_states_per_eV_per_atom_in_ranges_from_the_fermi_level": {"−1.5 to 0 eV": 0.42, "−0.3 to 0 eV": 0.55, "0 to 0.3 eV": 1.14, "0 to 1.5 eV": 0.91}, "shares_at_the_fermi_level_percent": {"Ti 3d": 42, "Sr 4d": 14, "Pt 5d": 10, "the rest": 34}, "states_at_the_fermi_level_per_eV_per_atom_of_its_element": {"Sr 4d": 0.63, "Ti 3d": 1.84, "Pt 5d": 0.23, "Zn 3d": 0.008}}, "structure": {"cell": {"a": 4.178, "c": 11.523}, "sites": [["Sr", "2a", 0, 0, 0], ["Ti", "2c", 0, 0.5, 0.25], ["Pt", "4e", 0, 0, 0.3822], ["Zn", "2d", 0, 0.5, 0.75]], "relaxed_in": "r²SCAN", "starting_structure": "a calculated one from the Alexandria database"}, "ground_state": {"method": "r²SCAN", "program": "our DFT code", "energy_above_hull_meV_per_atom": 69, "magnetic_order": "none"}, "notes_on_the_results": {"notes": ["Within 1.5 eV of the Fermi level the density of states, per eV and atom and averaged over about 0.1 eV, is highest (1.41) at +0.30 eV. It stays above half of that from −0.08 to +0.58 eV. Within 1.5 eV of the Fermi level it is lowest (0.27) at −1.05 eV."]}, "run_times": {"this_property": ["Our DFT code, r²SCAN single point with density of states, 2 runs (5 atoms, 9×9×9 k-mesh, 17×17×17 k-mesh for the density of states): 1.7 min each on 4 vCPUs (Intel Xeon).", "Of these, the runs added for the analysis of the shells (methods run: r²SCAN) used 6.8 vCPU-minutes.", "Of these, the runs added for the analysis of the Fermi level (methods run: r²SCAN) used 6.8 vCPU-minutes.", "A calculation may also rest on runs that weren't added for it."]}}